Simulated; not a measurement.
{"formula": "Cs3BiPa2O9", "space_group": "P-3m1", "property": "effective masses", "method": {"name": "r²SCAN without spin–orbit coupling or phonons, as the bare bands' conductivity masses, averaged over each edge's carriers at 300 K", "program": "The DFT code and BoltzTraP2 26.3.1"}, "notes": ["A carrier's mass is the harmonic mean over directions.", "The distance to the next band is the least at one k-point, among the states within 0.1 eV of the edge.", "In reality an actinide's 5f bands are much changed by spin–orbit coupling and by correlation, which are left out, so the figures for any edge that is made of them are only a rough guide.", "The remaining notes are on the crystal's structure and ground state.", "Few compounds of Pa have been made, so a missing competing phase is likelier than usual.", "Where empty 5f levels set the gap, that in r²SCAN can be far narrower than a hybrid functional's, and we haven't tested it against measurement.", "With spin–orbit coupling a gap in r²SCAN is usually too narrow, so it needn't be nearer the real one than the gap without."], "caution": "Some of these results are doubtful; see the notes after them.", "structure": {"cell": {"a": 6.197, "c": 7.592}, "sites": [["Cs", "1a", 0, 0, 0], ["Cs", "2d", "1/3", "2/3", 0.3351], ["Bi", "1b", 0, 0, 0.5], ["Pa", "2d", "1/3", "2/3", 0.829], ["O", "3e", 0.5, 0, 0], ["O", "6i", 0.1651, 0.8349, 0.6651]], "relaxed_in": "r²SCAN", "starting_structure": "a calculated one from the Alexandria database"}, "values": {"electron_mass_mₑ": 5.5, "electron_masses_by_direction_mₑ": {"in the ab plane": 4.4, "along c": 11}, "electron_density_of_states_mass_mₑ": 6.2, "effective_density_of_conduction_states_at_300_K_per_cm3": 3.8e+20, "conduction_bottom_at": "K", "distance_to_the_next_conduction_band_eV": 1.62, "hole_mass_mₑ": 1.6, "hole_masses_by_direction_mₑ": {"in the ab plane": 1.9, "along c": 1.2}, "hole_density_of_states_mass_mₑ": 3.2, "effective_density_of_valence_states_at_300_K_per_cm3": 1.4e+20, "valence_top_at": "A", "distance_to_the_next_valence_band_eV": 0.0}, "ground_state": {"method": "r²SCAN", "program": "dft", "energy_above_hull_meV_per_atom": 18, "magnetic_order": "none"}, "notes_on_the_results": {"notes": ["Two bands meet at the valence top, to within 5 meV."], "on_the_method": {"known_error": "We have no test on bands as narrow as its electrons', whose masses depend strongly on the functional, and whose real carriers often hop as small polarons."}}, "run_times": {"this_property": ["r²SCAN single point with band energies, 2 runs (15 atoms, 36 k-points): 15 s (bands at 11 k-points) and 18 s (bands at 38 k-points) on 4 vCPUs (Intel Xeon).", "r²SCAN single point with band energies, 4 runs (15 atoms, 36 k-points): from 21 s (bands at 233 k-points) to 27 s (bands at 320 k-points) on 16 vCPUs (Intel Xeon), summing to 99 s.", "BoltzTraP2, band interpolation and Boltzmann transport (15 atoms, 6 bands, 501 irreducible k-points): 14 s on 4 vCPUs (AMD EPYC).", "Together these used 30 vCPU-minutes."]}}